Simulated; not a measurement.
{"formula": "CaZn7O8", "space_group": "P3m1", "property": "surface energy and band edges", "of": {"face": "(1 0 -1 1)", "terminations": ["half a plane of Zn, with 2 O at 0.76 Å beneath it as cut", "half a plane of Zn, with O at 0.26 Å beneath it as cut"]}, "method": {"name": "r²SCAN on a slab", "program": "dft"}, "notes": ["The cut leaves half of one plane on each side, and a face that ends in a whole plane can have very different values.", "The slab's two sides differ, so its energy and stress are their means, and any pair of numbers is in the order of the terminations.", "The slab is bare and stoichiometric. A learned potential (PET-OMat) chose its cut.", "The remaining notes are on the crystal's structure and ground state.", "The gap of an oxide of Zn, Cd, In or tetravalent Sn in r²SCAN is often half the real one."], "caution": "Some of these results are doubtful; see the notes after them.", "structure": {"cell": {"a": 6.603, "c": 5.249}, "sites": [["Ca", "1a", 0, 0, 0], ["Zn", "1b", "1/3", "2/3", 0.4979], ["Zn", "3d", 0.5001, 0.4999, 0.9969], ["Zn", "3d", 0.8285, 0.1715, 0.5015], ["O", "1a", 0, 0, 0.4311], ["O", "1b", "1/3", "2/3", 0.88], ["O", "3d", 0.4987, 0.5013, 0.3769], ["O", "3d", 0.8196, 0.1804, 0.8735]], "relaxed_in": "r²SCAN", "starting_structure": "a calculated one, made by putting other elements into a structure from the Materials Project or the Crystallography Open Database and relaxing it with the learned potential PET-OMat", "slab": {"atoms": 160, "thickness_A": 19.3, "surface_cell": {"a": 8.44, "b": 12.58, "gamma": 75.0}}}, "values": {"mean_surface_energy_J_per_m2": null, "ionisation_energy_eV": null, "electron_affinity_eV": null}, "ground_state": {"method": "r²SCAN", "program": "dft", "energy_above_hull_meV_per_atom": 39, "magnetic_order": "none"}, "notes_on_the_results": {"notes": ["As cut, the slab has an electric field inside, from a polar cut or from charge that passes between its sides, and it wasn't relaxed. Another termination of this face needn't have one. Such a field tilts a slab's levels, and makes its energy depend on its thickness. So its figures are unreliable, and none is given as a value.", "The cut breaks 15.6 Zn–O (1.94 to 2.00 Å) bonds per nm², besides 2.0 Ca–O (2.99 Å) contacts, for the two new faces together."], "on_the_method": {"known_error": "None applies, since it gives no value."}}, "run_times": {"this_property": ["The learned potential PET-OMat, first guess at the structure, which DFT may not use (16 atoms): 11 s on 4 vCPUs (Intel Xeon).", "The learned potential PET-OMat, screening and relaxations of candidate slabs, 4 runs (at most 128 atoms): from 2.4 min (1 face) to 5.5 min (13 faces) on 16 vCPUs (AMD EPYC), summing to 15 min.", "r²SCAN single point, 22 runs: from 14 s (32 atoms, 42 k-points) to 25 min (160 atoms, 35 k-points, cell with vacuum) on 16 vCPUs (AMD EPYC), summing to 70 min.", "r²SCAN single point, 5 runs: from 16 s (16 atoms, 64 k-points) to 36 s (32 atoms, 16 k-points, cell with vacuum) on 4 vCPUs (AMD EPYC), summing to 2.0 min.", "r²SCAN relaxation in a fixed cell (32 atoms, 12 k-points, cell with vacuum, 5 steps): 62 s on 4 vCPUs (Intel Xeon 6975P-C).", "r²SCAN relaxation in a fixed cell, 5 runs (cell with vacuum): from 27 s (48 atoms, 12 k-points, 5 steps) to 70 s (96 atoms, 8 k-points, 5 steps) on 16 vCPUs (AMD EPYC), summing to 3.8 min.", "r²SCAN single point with band energies, 3 runs (bands at 22 k-points, cell with vacuum): from 47 s (48 atoms, 16 k-points) to 2.4 min (96 atoms, 8 k-points) on 16 vCPUs (AMD EPYC), summing to 5.6 min.", "r²SCAN single point with band energies, 2 runs (16 atoms, bands at 1 k-point): 10 s (60 k-points) and 10 s (48 k-points) on 4 vCPUs (AMD EPYC).", "HSE06 single point, 4 runs: from 18 s (16 atoms, 60 k-points) to 2.3 min (64 atoms, 6 k-points, cell with vacuum) on 16 vCPUs (AMD EPYC), summing to 5.5 min.", "Together these used 27 vCPU-hours.", "These runs were for 7 cuts of its faces together."]}}